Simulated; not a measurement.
{"formula": "HfTiO4", "space_group": "P1", "property": "refractive index and optical absorption", "method": {"name": "r²SCAN by independent particles, moved to HSE06's gap, without excitons, local fields, phonons or spin–orbit coupling", "program": "dft", "known_error": "In our tests on 54 crystals with direct gaps over 1.2 eV, it missed the refractive index measured below the gap by 3% on average, while Abbe numbers were about a quarter too high, and absorption near the edge was often only half the measured."}, "notes": ["The onsets share the error of HSE06's gap. In our tests on 35 oxides of early transition metals to which it gave over 4 eV, HSE06's gap was always wider than the measured one, mostly an edge of absorption, by 1.0 eV on average.", "The remaining notes are on the crystal's structure and ground state.", "In a wide-gap oxide of Ti, V, Nb, Ta, Mo or W, the gap in r²SCAN is typically 0 to 15% below the measured edge of absorption, by our tests."], "structure": {"cell": {"a": 4.753, "b": 5.609, "c": 10.083, "alpha": 90.34, "beta": 91.18, "gamma": 90.11}, "sites": [["Hf", "1a", 0, 0, 0], ["Hf", "1a", 0.004, 0.0089, 0.4955], ["Hf", "1a", 0.0099, 0.3785, 0.7545], ["Hf", "1a", 0.5113, 0.5134, 0.4921], ["Ti", "1a", 0.0044, 0.3795, 0.2435], ["Ti", "1a", 0.5012, 0.8626, 0.7501], ["Ti", "1a", 0.5002, 0.8772, 0.2459], ["Ti", "1a", 0.5044, 0.515, 1.0023], ["O", "1a", 0.2124, 0.3056, 0.4047], ["O", "1a", 0.2282, 0.075, 0.1707], ["O", "1a", 0.2414, 0.2994, 0.9241], ["O", "1a", 0.2514, 0.0775, 0.6676], ["O", "1a", 0.2629, 0.5744, 0.1598], ["O", "1a", 0.2825, 0.5877, 0.659], ["O", "1a", 0.2755, 0.7895, 0.9046], ["O", "1a", 0.297, 0.8061, 0.4044], ["O", "1a", 0.7012, 0.8023, 0.0878], ["O", "1a", 0.7207, 0.5807, 0.8464], ["O", "1a", 0.7338, 0.7962, 0.5942], ["O", "1a", 0.7528, 0.5846, 0.327], ["O", "1a", 0.7567, 0.082, 0.3271], ["O", "1a", 0.77, 0.0725, 0.8292], ["O", "1a", 0.7727, 0.3116, 0.0832], ["O", "1a", 0.7896, 0.2965, 0.5833]], "relaxed_in": "r²SCAN", "starting_structure": "a calculated one from the Materials Project"}, "values": {"refractive_index_at_long_wavelengths": 2.2, "electronic_permittivity": 4.84, "refractive_index_at_589_nm": 2.26, "refractive_index_at_589_nm_by_polarisation": {"perpendicular to the ac plane": 2.18, "at 7° from c": 2.29, "nearly perpendicular to the bc plane": 2.31}, "birefringence_at_long_wavelengths": 0.108, "birefringence_at_589_nm": 0.123, "abbe_number": 27, "onset_of_direct_absorption_at_1_per_μm_eV": 4.69, "onset_above_band_gap_eV": 0.06, "onset_of_direct_absorption_at_10_per_μm_eV": 5.03, "direct_absorption_at_589_nm_per_μm": 0, "efficiency_of_an_ideal_solar_cell_0.5_μm_thick_by_direct_absorption_percent": 0.0}, "measured": ["Measured on HfTiO4 (orthorhombic, Pbcn): refractive index 2.08 (film, at 550 nm, as deposited, XPS Hf:Ti 0.48:0.52).", "Measured on HfTiO4 (orthorhombic, Pbcn): refractive index 2.2 (film, at 550 nm, annealed, XPS Hf:Ti 0.38:0.62)."], "ground_state": {"method": "r²SCAN", "program": "dft", "energy_above_hull_meV_per_atom": 29, "magnetic_order": "none"}, "notes_on_the_results": {"notes": ["Every transition is moved up by 1.23 eV, which makes the least direct gap 4.63 eV, as in HSE06. That is also its band gap.", "The transition across r²SCAN's least direct gap, at Γ, is weak: its Kane energy 2|p|²/m is 0.02 eV, as a mean over polarisations. The first transition at that point whose mean Kane energy is 1 eV or more lies 1.27 eV higher.", "Some polarisation reaches 1 per μm at 4.66 eV, and at 4.86 eV all of them do, a spread of 0.20 eV. The first polarisation lies at 20° from a and the last nearly perpendicular to the ac plane, 85° apart.", "Up to 12 eV, the mean ε₂, smoothed, has peaks of 6.8 at 5.8 eV and 6.7 at 8.6 eV."]}, "run_times": {"this_property": ["HSE06 single point with band energies (24 atoms, 24 k-points, bands at 5 k-points): 61 s on 16 vCPUs (AMD EPYC).", "r²SCAN single point with independent-particle optics, 2 runs (24 atoms, 64 k-points): 29 s (1 k-point for the optics, 76 empty bands) and 9.2 min (103 empty bands) on 16 vCPUs (AMD EPYC).", "Together these used 2.8 vCPU-hours."]}}